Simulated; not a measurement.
{"formula": "CaScHfPt2", "space_group": "I-4m2", "property": "Bader charges", "method": {"name": "r²SCAN, with Bader's analysis of the density", "program": "our DFT code", "known_error": "In our tests on over 100 crystals, our DFT code's and VASP's mean charges of an element differed by 0.01 e in the median, and by about 0.3 e at most, in perchlorates, where our DFT code's match a calculation with all the electrons."}, "notes": ["A Bader charge is not an oxidation state: in a salt it's usually smaller, and in an alloy it also counts how the atoms share the space.", "Our own script averages the atoms' charges, and gives any maximum of the density on a bond between two like atoms of a non-metal or metalloid to those atoms.", "Electrons between the atoms, as in an electride, count as an atom's unless the density has a maximum there.", "The values leave out spin–orbit coupling."], "structure": {"cell": {"a": 4.519, "c": 11.021}, "sites": [["Ca", "2a", 0, 0, 0], ["Sc", "2c", 0, 0.5, 0.25], ["Hf", "2d", 0, 0.5, 0.75], ["Pt", "4e", 0, 0, 0.3813]], "relaxed_in": "r²SCAN", "starting_structure": "a calculated one from the Alexandria database"}, "values": {"mean_charges_e": {"Ca": 1.42, "Sc": 1.53, "Hf": 1.46, "Pt": -2.2}, "mean_basin_volumes_Å3": {"Ca": 15.1, "Sc": 11.6, "Hf": 16.9, "Pt": 34.5}}, "ground_state": {"method": "r²SCAN", "program": "our DFT code", "energy_above_hull_meV_per_atom": 51, "magnetic_order": "none"}, "run_times": {"this_property": ["Our DFT code, r²SCAN single point with Bader charges (5 atoms, 864 k-points): 30 s on 4 vCPUs (AMD EPYC)."]}}